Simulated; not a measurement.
{"formula": "NiPtP", "space_group": "P2_1/m", "property": "optical response and colour of a metal", "method": {"name": "r²SCAN", "program": "dft", "known_error": "In our tests on 21 metals, its reflectance near 633 nm missed the measured one by 4 percentage points in the median, but by 19 to 28 in copper, TiN and AuAl₂, and in an earlier test by 38 in VN."}, "notes": ["The spectrum is that of independent particles, without local fields or spin–orbit coupling. The free electrons' damping isn't calculated, but taken as 0.1 eV. The transitions between bands are smeared by 0.1 eV, and their lifetimes, which would smooth peaks and dips, are left out.", "A reflectance is a flat surface's at normal incidence, and the colour is that of its mirror reflection in daylight. They and ε are means over polarisations. The film is free-standing and has that mean ε, and the sunlight is AM1.5G. The sphere is far smaller than the wavelength, and a value for a range is a mean over photon energy. The dip is the lowest clear local minimum from 390 to 750 nm, and its place is only rough.", "The lowest plasmon is taken as the first energy at which ε₁ rises through zero with an ε₂ under 2, or under 5 if that zero is sharp. The strongest peak of energy loss can lie far higher. Over 8 eV ε₁ often grazes zero, so the plasmon can be many eV wide, and another zero could have counted. Its energy hasn't been tested against measurement."], "values": {"unscreened_plasma_energy_of_free_electrons_eV": 5.16, "least_unscreened_plasma_energy_over_polarisations_eV": 4.85, "polarisation_of_plasmon_and_onset": "in the direction in which the crystal conducts best", "lowest_plasmon_eV": 20.31, "interband_onset_eV": null, "reflectance_percent": {"450 nm": 45, "550 nm": 47, "633 nm": 54, "650 nm": 55}, "permittivity_at_633_nm": {"ε1": -1.5, "ε2": 18}, "dip_in_reflectance": {"wavelength_nm": 430, "reflectance_percent": 45}, "interband_ε2": {"0.5 eV": 28, "0.75 eV": 25, "1 eV": 28, "1.25 eV": 29, "1.5 eV": 24, "2 eV": 17, "3 eV": 15, "5 eV": 8.2}, "plasmonic_quality_−ε1/ε2_at_633_nm": 0.08, "colour_CIELAB": {"L*": 75, "a*": 4, "b*": 3, "C*": 5}, "sunlight_absorbed_by_an_opaque_piece_percent": 44, "daylight_through_a_10_nm_film_percent": 28, "width_of_hyperbolic_range_eV": 0.0, "absorption_of_a_small_sphere_in_water_um2_per_um3": {"400 to 700 nm": 14, "700 to 1350 nm": 5.4}, "mean_interband_ε2_from_800_to_2500_nm": 27}, "structure": {"cell": {"a": 3.99, "b": 3.531, "c": 5.83, "beta": 106.44}, "sites": [["Ni", "2e", 0.2247, 0.25, 0.478], ["Pt", "2e", 0.7546, 0.25, 0.874], ["P", "2e", 0.6697, 0.25, 0.2608]], "relaxed_in": "r²SCAN", "starting_structure": "a calculated one from the Alexandria database"}, "ground_state": {"method": "r²SCAN", "program": "dft", "energy_above_hull_meV_per_atom": 63, "magnetic_order": "none"}, "notes_on_the_results": {"notes": ["The free electrons' plasma energy is 5.16 eV (5.6 at 30° from a, 5.0 along b and 4.8 at 47° from c). The plasmon is given for light polarised in the direction in which the crystal conducts best. That polarisation's ε₁ first rises through zero at 1.10 eV, but with an ε₂ of 28 that is too damped to count as a plasmon. The lowest zero that is sharp, or has little loss, is the plasmon at 20.31 eV.", "Up to 8 eV, the mean ε₂ of the transitions between bands has a local peak of 29 at 1.2 eV. For light polarised in the direction in which the crystal conducts best, the ε₂ of the transitions between bands is already over 1 at 0.3 eV, the lowest energy that is looked at, so no onset is given. A clear window, in which it stays under 1 just above the plasmon, is looked for only where the plasmon lies under 5 eV.", "At 633 nm, by axis, ε is −5.1 + 18i at 33° from c, −1.3 + 19i along b and 2.0 + 19i at 49° from a. Depending on the polarisation, the reflectance runs from 52 to 56%, a contrast of 4 points.", "The absorption of a small sphere of it in water has no strong, clear peak between 0.5 and 5 eV, but rises to 57 μm² per μm³ by 5 eV. The sphere's plasmon needs ε₁ near −3.5 and a small ε₂.", "From 6.50 eV to 7.72 eV, ε₁ is negative for one polarisation and positive for another, and that is the widest of several such stretches. But to count as hyperbolic it has to be larger in size than ε₂ in both, and no such range is 0.05 eV wide. Within that stretch it comes nearest at 7.18 eV, where ε is −0.63 + 9.4i perpendicular to the ab plane and 0.44 + 6.7i along a."]}, "run_times": {"this_property": ["r²SCAN single point with independent-particle optics (6 atoms, 756 k-points, 378-point k-mesh for the optics, 88 bands, k·p interpolation between the k-points): 71 s on 4 vCPUs (AMD EPYC)."]}}